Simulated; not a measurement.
{"formula": "TiFeCoGa", "space_group": "F-43m", "property": "refractive index and optical absorption", "method": {"name": "r²SCAN by independent particles, moved to HSE06's gap, without excitons, local fields, phonons or spin–orbit coupling", "program": "dft"}, "notes": ["Optical spectrum by independent particles, in the DFT code with r²SCAN, without excitons, local fields, phonons or spin–orbit coupling. Every transition is moved up by 0.96 eV, which makes the least direct gap 1.04 eV, as in HSE06. That is also its band gap.", "The remaining notes are on the crystal's structure and ground state.", "r²SCAN puts the magnetic metals Cr, Fe and Co too low in energy beside many of their compounds, so one that has been made can seem unstable, most of all where that element is among its competing phases.", "In an intermetallic compound, boride, carbide or silicide of a transition metal, the gap in r²SCAN can be too wide as well as too narrow."], "caution": "Some of these results are doubtful; see the notes after them.", "structure": {"cell": {"a": 5.758}, "sites": [["Ti", "4a", 0, 0, 0], ["Fe", "4c", 0.25, 0.25, 0.25], ["Co", "4d", 0.75, 0.75, 0.75], ["Ga", "4b", 0.5, 0.5, 0.5]], "relaxed_in": "r²SCAN", "starting_structure": "a calculated one from the Materials Project"}, "values": {"refractive_index_at_589_nm": null, "onset_of_direct_absorption_at_1_per_μm_eV": null}, "ground_state": {"method": "r²SCAN", "program": "dft", "energy_above_hull_meV_per_atom": 43, "magnetic_order": "none"}, "notes_on_the_results": {"notes": ["The unshifted direct gap is under 0.15 eV. The dipoles grow as one over that gap, and a shift doesn't shrink them, so the absorption near the edge can be far too high. So none of the figures in these notes is given as a value.", "The transition across r²SCAN's least direct gap, at Γ, is weak: its Kane energy 2|p|²/m is 0.96 eV, as a mean over polarisations. Both ends of the gap are degenerate there, and the Kane energy is for one state at one end, summed over those at the other. If their numbers differ, that one state is at the end with fewer. The first one at that point whose mean Kane energy is 1 eV or more lies 1.68 eV higher. But absorption is strong just above that gap, from transitions at other k-points, so this one doesn't describe the edge, which is given no Kane energy.", "Averaged over polarisations, absorption reaches 1 per μm (10⁴ cm⁻¹) at 1.04 eV, which is at the band gap of 1.04 eV, and 10 per μm at 1.06 eV. At 589 nm (2.10 eV) it is 40 per μm.", "Up to 8 eV, the mean ε₂ has peaks of 16 at 1.2 eV, 35 at 2.8 eV and 32 at 4.4 eV.", "With the ions held, the mean permittivity is 27.41 in the static limit, for a long-wave index of 5.24. At 589 nm the refractive index is 6.04. That photon's energy lies above the direct gap, so the index there is the real part of a complex one, and can change fast with the wavelength. The index doesn't rise from 656 nm to 486, where it is 6.05 and 5.56, so it has no Abbe number.", "Sunlight (AM1.5G) offers 45.9 mA/cm² above the band gap of 1.04 eV, of which a film 500 nm thick on a mirror, with no reflection at its front, absorbs 45.9. With only the radiative loss of a perfect absorber with that gap, the film's efficiency would be 31.8%.", "The shift exceeds the gap that it corrects, so the strength of the absorption near the edge is uncertain."], "on_the_method": {"known_error": "Our tests don't cover a spectrum that fails its checks."}}, "run_times": {"this_property": ["HSE06 single point with band energies (4 atoms, 7×7×7 k-mesh, bands at 3 k-points): 17 s on 16 vCPUs (AMD EPYC).", "r²SCAN single point with independent-particle optics, 2 runs (4 atoms, 11×11×11 k-mesh): 11 s (1 k-point for the optics, 21 empty bands) and 86 s (27 empty bands) on 4 vCPUs (AMD EPYC).", "Together these used 11 vCPU-minutes."]}}